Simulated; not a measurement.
{"formula": "Nd4N2Se3", "space_group": "C2/c", "property": "effective masses", "method": {"name": "r²SCAN without spin–orbit coupling or phonons, as the bare bands' conductivity masses, averaged over each edge's carriers at 300 K", "program": "Our DFT code and BoltzTraP2 26.3.1", "known_error": "We have no test with 4f electrons in the core, and in our tests against HSE06 with spin–orbit coupling, r²SCAN's mean masses were 8% off for the electrons of 12 semiconductors and 13% off for the holes of nine, which were mostly too light."}, "notes": ["A carrier's mass is the harmonic mean over directions.", "The distance to the next band is the least at one k-point, among the states within 0.1 eV of the edge.", "Real 4f levels, which are left out, can lie within the gap, and then take the place of a band edge.", "Coordinates of k are in the reciprocal axes of the conventional cell.", "The remaining notes are on the crystal's structure and ground state.", "Nd is calculated as trivalent, with its 4f electrons held in the core, so their moment and levels are left out. Its PAW file is pslibrary's, regenerated with an added f projector that was set by agreement with VASP.", "The gap in r²SCAN is typically 20 to 30% too narrow, by our tests."], "structure": {"cell": {"a": 13.135, "b": 10.214, "c": 6.48, "beta": 90.13}, "sites": [["Nd", "8f", 0.1264, 0.1838, 0.4707], ["Nd", "8f", 0.165, 0.4206, 0.9279], ["N", "8f", 0.2057, 0.3763, 0.5849], ["Se", "4e", 0, 0.4038, 0.25], ["Se", "8f", 0.1154, 0.1314, 0.9644]], "relaxed_in": "r²SCAN", "starting_structure": "a measured one from the Crystallography Open Database"}, "values": {"electron_mass_mₑ": 0.86, "electron_masses_by_direction_mₑ": {"at 24° from [10−1]": 0.57, "at 13° from [101]": 0.73, "along b": 3.0}, "electron_density_of_states_mass_mₑ": 1.7, "effective_density_of_conduction_states_at_300_K_per_cm3": 5.5e+19, "conduction_bottom_at": "near k = (0, 0.4, 0)", "distance_to_the_next_conduction_band_eV": 0.66, "hole_mass_mₑ": 1.1, "hole_masses_by_direction_mₑ": {"along b": 0.85, "at 22° from [101]": 1.0, "at 15° from [10−1]": 2.1}, "hole_density_of_states_mass_mₑ": 2.3, "effective_density_of_valence_states_at_300_K_per_cm3": 8.6e+19, "valence_top_at": "near k = (0, 0.61, 0)", "distance_to_the_next_valence_band_eV": 0.09}, "ground_state": {"method": "r²SCAN", "program": "our DFT code", "energy_above_hull_meV_per_atom": 0, "magnetic_order_without_4f_moments": "none"}, "run_times": {"this_property": ["Our DFT code, r²SCAN single point with band energies, 6 runs (18 atoms, 24 k-points): from 14 s (bands at 37 k-points) to 44 s (bands at 259 k-points) on 16 vCPUs (AMD EPYC), summing to 2.9 min.", "Our DFT code, r²SCAN single point with band energies (18 atoms, 24 k-points, bands at 2 k-points): 14 s on 4 vCPUs (AMD EPYC).", "BoltzTraP2, band interpolation and Boltzmann transport (18 atoms, 5 bands, 617 irreducible k-points): 13 s on 4 vCPUs (AMD EPYC).", "Together these used 48 vCPU-minutes."]}}